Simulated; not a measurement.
{"formula": "Ca2Rh3P3", "space_group": "Pmmn", "property": "Bader charges", "method": {"name": "r²SCAN, with Bader's analysis of the density", "program": "our DFT code", "known_error": "In our tests on over 100 crystals, our DFT code's and VASP's mean charges of an element differed by 0.01 e in the median, and by about 0.3 e at most, in perchlorates, where our DFT code's match a calculation with all the electrons."}, "notes": ["Sites are numbered by element in the order of the structure's list, and are given only where an element's atoms differ by 0.05 e or more.", "A Bader charge is not an oxidation state: in a salt it's usually smaller, and in an alloy it also counts how the atoms share the space.", "Our own script averages the atoms' charges, and gives any maximum of the density on a bond between two like atoms of a non-metal or metalloid to those atoms.", "Electrons between the atoms, as in an electride, count as an atom's unless the density has a maximum there."], "values": {"mean_charges_e": {"Ca": 1.41, "Rh": -0.43, "P": -0.51}, "charges_of_unlike_sites_e": {"Rh1": -0.28, "Rh2": -0.75, "Rh3": -0.26, "P1": -0.37, "P2": -0.37, "P3": -0.79}, "mean_basin_volumes_Å3": {"Ca": 12.4, "Rh": 18.6, "P": 17.8}}, "structure": {"origin_choice": 2, "cell": {"a": 4.013, "b": 4.004, "c": 16.66}, "sites": [["Ca", "2a", 0.25, 0.25, 0.1525], ["Ca", "2b", 0.25, 0.75, 0.3507], ["Rh", "2a", 0.25, 0.25, 0.5042], ["Rh", "2a", 0.25, 0.25, 0.7849], ["Rh", "2b", 0.25, 0.75, 0.0044], ["P", "2a", 0.25, 0.25, 0.9207], ["P", "2b", 0.25, 0.75, 0.5783], ["P", "2b", 0.25, 0.75, 0.7135]], "relaxed_in": "r²SCAN", "starting_structure": "a calculated one from the Open Quantum Materials Database"}, "ground_state": {"method": "r²SCAN", "program": "our DFT code", "energy_above_hull_meV_per_atom": 10, "magnetic_order": "none"}, "run_times": {"this_property": ["Our DFT code, r²SCAN single point with Bader charges (16 atoms, 324 k-points): 18 s on 16 vCPUs (AMD EPYC)."]}}